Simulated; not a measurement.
{"formula": "Sr2ScSbO6", "space_group": "P2_1/c", "property": "relaxed structure and formation energy", "method": {"name": "r²SCAN", "program": "dft", "known_error": "On oxides and halides in our tests, it missed measured formation enthalpies by 0.07 eV per atom and volumes by 1% on average. Its competing phases and elements may have used any of our builds. Put on one zero, their energies agreed within 0.13 meV per atom in nine of ten, but about one magnetic run in fifty ended in another state."}, "notes": ["A learned potential took the relaxation's first steps, and DFT finished it. No distortion of lower symmetry was looked for, except any that an order of spins or orbitals brings, so the crystal may be unstable against one.", "The values with spin–orbit coupling rest on a further run, with no atom moved. All the others leave it out.", "The hull is built from a list of measured and predicted phases of these elements, in the same method. Most of those were relaxed by a learned potential and then loosely by DFT, which in a few left the potential's cell as it was.", "In our tests the cohesive energies of 22 transition metals missed by 0.4 eV per atom on average, and a compound carries its elements' errors in proportion.", "A label such as O1 counts that element's sites, in the structure's order.", "Our list of phases has no other structure of this formula, so none was compared.", "The gap in r²SCAN is typically 20 to 30% too narrow, by our tests."], "values": {"formation_energy_eV_per_atom": -2.964, "energy_above_hull_meV_per_atom": 0, "cohesive_energy_eV_per_atom": 5.69, "band_gap_eV": 4.54, "gap_is_direct": true, "least_direct_gap_eV": 4.54, "density_g_per_cm3": 5.58, "volume_Å3_per_atom": 13.03, "magnetic_order": "none", "formation_energy_with_spin_orbit_eV_per_atom": -2.96, "band_gap_with_spin_orbit_eV": 4.54, "least_direct_gap_with_spin_orbit_eV": 4.54, "dimensions_of_bonding": 3, "is_polar": false, "nearest_neighbours_Å": {"Sb–O": 1.98, "Sc–O": 2.09, "Sr–O": 2.55}, "neighbours": {"Sr": "12 O at 2.55 to 3.21 Å [distorted SrO₁₂ cuboctahedron]", "Sc": "6 O at 2.09 Å [ScO₆ octahedron]", "Sb": "6 O at 1.98 Å [SbO₆ octahedron]", "O1": "1 Sb at 1.98 Å, 1 Sc at 2.09 Å (Sb–O–Sc 162°) and 4 Sr at 2.55 to 3.16 Å", "O2": "1 Sb at 1.98 Å, 1 Sc at 2.09 Å (Sb–O–Sc 163°) and 4 Sr at 2.59 to 3.20 Å", "O3": "1 Sb at 1.98 Å, 1 Sc at 2.09 Å (Sb–O–Sc 163°) and 4 Sr (3 at 2.58 to 2.86 and 1 at 3.21 Å)"}, "shortest_distances_of_other_pairs_Å": {"Sr–Sb": 3.4, "Sr–Sc": 3.41, "Sr–Sr": 4.0}, "lowest_mixture_of_other_formulas": [{"formula": "Sr2Sb2O7", "space_group": "Imma", "share_of_atoms": 0.412, "formation_energy_eV_per_atom": -2.335, "structure_is_from": "the Materials Project"}, {"formula": "SrSc2O4", "space_group": "Pnma", "share_of_atoms": 0.35, "formation_energy_eV_per_atom": -3.647, "structure_is_from": "the Materials Project"}, {"formula": "Sr6Sb2O11", "space_group": "P1", "share_of_atoms": 0.237, "formation_energy_eV_per_atom": -2.655, "structure_is_by_analogy": true}], "energy_above_that_mixture_meV_per_atom": -94}, "measured": ["Measured on Sr2ScSbO6 (tetragonal): density 5.49 g/cm³."], "structure": {"cell": {"a": 5.7, "b": 5.689, "c": 9.848, "beta": 125.3}, "sites": [["Sr", "4e", 0.254, 0.0167, 0.7503], ["Sc", "2a", 0, 0, 0], ["Sb", "2d", 0.5, 0, 0.5], ["O", "4e", 0.2001, 0.0074, 0.2568], ["O", "4e", 0.2641, 0.7212, 0.0296], ["O", "4e", 0.3098, 0.2333, 0.0297]], "relaxed_in": "r²SCAN", "before_relaxation": {"source": "a calculated one from the Materials Project", "space_group": "P2_1/c", "cell": {"a": 5.772, "b": 5.752, "c": 9.964, "beta": 125.33}, "sites": [["Sr", "4e", 0.2538, 0.0106, 0.751], ["Sc", "2a", 0, 0, 0], ["Sb", "2d", 0.5, 0, 0.5], ["O", "4e", 0.2031, 0.005, 0.2561], ["O", "4e", 0.268, 0.7272, 0.0284], ["O", "4e", 0.3006, 0.2374, 0.0267]]}}, "notes_on_the_results": {"notes": ["Through its 12 O, Sr shares faces with 6 Sr, 4 Sc and 4 Sb, and corners with 12 Sr. Through its 6 O, Sc shares faces with 8 Sr, and corners with 6 Sb. Through its 6 O, Sb shares faces with 8 Sr, and corners with 6 Sc.", "The formation energy is relative to fcc Sr (ferromagnetic in r²SCAN, unlike the real metal; the moments lower that metal by about 8 meV per Sr atom), hcp Sc (ferromagnetic in r²SCAN, unlike the real metal; the moments lower that metal by about 40 meV per Sc atom), rhombohedral Sb and O₂ molecules.", "The relaxed crystal is itself among the listed phases, one from the Materials Project, and the Materials Project or the COD lists a sample in its space group.", "No moments survive from a start with parallel spins.", "The band gap is direct, at Γ. The valence bands are as high at the zone-boundary point k = (0.5, 0.5, −0.5), to within 0.01 eV. Here k is in the reciprocal axes of the conventional cell."]}, "run_times": {"relaxation_and_ground_state": ["r²SCAN single point, 2 runs (20 atoms): 11 s (24 k-points) and 15 s (36 k-points, spin-polarised) on 4 vCPUs (AMD EPYC).", "r²SCAN single point (20 atoms, 150 k-points): 9 s on 16 vCPUs (AMD EPYC).", "r²SCAN relaxation (20 atoms, 36 k-points, 5 steps): 7 s on 16 vCPUs (AMD EPYC).", "r²SCAN single point with band energies, 2 runs (20 atoms, 36 k-points): 8 s (bands at 45 k-points) and 12 s (bands at 97 k-points) on 16 vCPUs (AMD EPYC).", "r²SCAN+SOC single point with band energies (20 atoms, 24 k-points, bands at 12 k-points): 12 s on 16 vCPUs (AMD EPYC).", "Together these used 15 vCPU-minutes."]}}